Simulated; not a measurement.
{"formula": "Y2TiGe2", "space_group": "P4/mbm", "property": "electric field gradients and quadrupole couplings", "method": {"name": "r²SCAN", "program": "dft", "known_error": "In our tests on 74 crystals, none a known magnet or with a U, 83 quadrupole couplings lay typically 10% from the measured ones, but small ones can be far off, and in four salts with nearly degenerate d orbitals Fe's Mössbauer splittings were mostly 1.6 to 3 times too large."}, "notes": ["The gradients are for atoms at rest. Vzz is the tensor's principal value of largest size. A coupling is the size of eQVzz/h, for the isotope's tabulated quadrupole moment Q (Stone, IAEA, INDC(NDS)-0833, 2021).", "The gradients are those of the magnetic state, whose order, uneven filling of the orbitals or slight distortion can give a site a gradient or an asymmetry that the structure's symmetry forbids. Where it makes a site's atoms differ, the largest is given. An NQR line leaves out the hyperfine field of that order, which would split it.", "The remaining notes are on the crystal's structure and ground state.", "r²SCAN can give a metal moments that are too large, or that the real one lacks, and can choose the wrong order."], "caution": "Some of these results are doubtful; see the notes after them.", "structure": {"cell": {"a": 7.179, "c": 4.25}, "sites": [["Y", "4g", 0.1777, 0.6777, 0], ["Ti", "2b", 0, 0, 0.5], ["Ge", "4h", 0.3739, 0.8739, 0.5]], "relaxed_in": "r²SCAN", "starting_structure": "a calculated one from the Alexandria database"}, "values": {"sites": {"Y": {"Vzz_1e21_V_per_m2": 0.66, "asymmetry": 0.73}, "Ti": {"Vzz_1e21_V_per_m2": 1.65, "asymmetry": 0.0, "Vzz_axis": "along c", "isotope": "49Ti", "quadrupole_coupling_size_MHz": 9.86, "highest_NQR_line_MHz": 2.11}, "Ge": {"Vzz_1e21_V_per_m2": 9.55, "asymmetry": 0.05, "isotope": "73Ge", "quadrupole_coupling_size_MHz": 45.3, "highest_NQR_line_MHz": 7.54}}}, "ground_state": {"method": "r²SCAN", "program": "dft", "energy_above_hull_meV_per_atom": 79, "magnetic_order": "antiferromagnetic"}, "notes_on_the_results": {"notes": ["At Y and Ge, a coarser mesh of k-points may change the gradient by up to a quarter, or by 0.04 × 10²¹ V/m² where it is small."]}, "run_times": {"this_property": ["r²SCAN single point with electric field gradients, 2 runs (20 atoms, spin-polarised): 34 s (200 k-points) and 52 s (490 k-points) on 16 vCPUs (Intel Xeon)."]}}